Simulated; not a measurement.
{"material": "amorphous Sc₀.₉Sn₀.₁O₁.₅₅ on monolayer WS₂", "family": "amorphous insulators on monolayer channels", "design": {"channel": "WS2", "host": "Sc", "guest": "Sn", "share": 0.1, "nitrogen": 0}, "what": "one periodic stack of amorphous Sc₀.₉Sn₀.₁O₁.₅₅ and monolayer WS₂, with two interfaces", "formula": "Sc42Sn5W12H8O77S24", "method": "A stack is periodic, with one perfect trigonal prismatic sheet of 12 formula units between the two faces of a film of the insulator. The film was melted and quenched alone by the learned potential PET-MAD, with every mass set to 25 u, and four hydrogens on each face, which extra anions balance (two H₂O in an oxide). Restraints kept it within 21 Å, the anions apart, and each hydrogen on an anion near its face. That potential, with D3's dispersion, laid the sheet on the film and set the stack's height. Then r²SCAN+rVV10 relaxed its atoms for up to about eight steps at Γ, and r²SCAN at one other k-point lined up the sheet and the film's middle by the potentials at their atoms. The insulator's edges are medians over 6 cells of the glass alone, which PET-MAD quenched and r²SCAN relaxed. They are from PBE0 with 1/ε∞ of exact exchange, in one snapshot of PET-MAD's zero-point and 300 K vibrations. The sheet is cut from the 2H crystal, as r²SCAN+rVV10 relaxes that. Its edges are the free sheet's in HSE06, each moved as spin–orbit coupling moves r²SCAN's. The code is our DFT code, but for the crystal, the spin–orbit shifts and the glass's ε∞, which are VASP's.", "check_against_measurements": {"summary": "This method failed its check, against 20 barriers for holes by photoemission on MoS₂ and WS₂ of one or more layers. A change of insulator was 1.31 eV off (root mean square), where 0.5 was allowed and predicting no change gives 1.28. The values were 1.0 eV off, and the worst, one each of TiO₂ and ZnO, 2.5 eV. Three changes of channel on silica were 0.95 eV off, against 0.57. Six conduction edges by internal photoemission were from 0.4 eV too low to 1.4 eV too high. These figures are from before hydrogen was tethered to the anions in the melt. The channel's gap, which the barrier for electrons subtracts, is unchecked, as are the density, the permittivity and the bonds.", "properties": {}}, "caveats": ["The barriers rest on the dipoles of the film's faces, which the potential and the assumed amount of hydrogen set, and the standard errors leave that out. The potential feels no long-range field, and nothing keeps a film unpolarised. So a stack's barriers are for the film's middle, between faces whose own can differ by 2 eV. An insulator that is grown on a sheet may meet it quite differently, and its screening of the sheet's gap isn't included.", "A stack has a gap if r²SCAN gives it over 0.3 eV at its one k-point. The others are averaged in, and the mean is unsound if they are the majority.", "By our own rule, a cell is partly crystallised if its cations' strongest Bragg peak is over half a perfect crystal's. Glassy ones have 0.15 to 0.4 of it, and some lie between.", "The hybrid's gaps of these glasses can miss those of real films by about 2 eV either way. Silica's is 9.9 eV against a measured 8.9 (Afanas'ev and Stesmans, 2000).", "The quick quench leaves defects in some films, such as molecules of water, or silicon with under four anions."], "this_stack": {"electron_barrier_ev": 2.124, "hole_barrier_ev": 1.202, "r2scan_gap_at_one_k_point_ev": 2.395}, "mean_of_all_stacks": {"electron_barrier_ev": 2.176, "hole_barrier_ev": 1.15, "percent_with_a_gap": 75.0}, "partly_crystallised": false, "strongest_bragg_peak_of_the_cations": 0.242, "closest_pair_across_without_hydrogen": {"atoms": "S–O", "angstrom": 2.75}, "hydrogens_on_no_anion": 0, "oxygens_with_two_or_more_hydrogens": 0, "quench_ps": 14.4, "structure_from_learned_potential": {"lattice_angstrom": [[10.97, 0.0, 0.0], [-5.485, 9.5, 0.0], [0.0, 0.0, 23.805]], "sites_fractional": [["W", 0.1462, 0.663, 0.0669], ["S", 0.8147, 0.3316, 0.9989], ["S", 0.8086, 0.3263, 0.1294], ["W", 0.313, 0.9981, 0.0652], ["S", 0.9818, 0.6642, 0.0006], ["S", 0.9786, 0.664, 0.1313], ["W", 0.1462, 0.1636, 0.0656], ["S", 0.8139, 0.8297, 0.9994], ["S", 0.8133, 0.8314, 0.1308], ["W", 0.3131, 0.4972, 0.0666], ["S", 0.981, 0.165, 0.9994], ["S", 0.9792, 0.1631, 0.131], ["W", 0.4809, 0.831, 0.0656], ["S", 0.1473, 0.4979, 0.0011], ["S", 0.1456, 0.4959, 0.1325], ["W", 0.4789, 0.3316, 0.0639], ["S", 0.1463, 0.9967, 0.9997], ["S", 0.1472, 0.9974, 0.1313], ["W", 0.6469, 0.6648, 0.0654], ["S", 0.3113, 0.3316, 0.9997], ["S", 0.3139, 0.3297, 0.1315], ["W", 0.8141, 0.9974, 0.0646], ["S", 0.479, 0.6632, 0.0003], ["S", 0.481, 0.6658, 0.1313], ["W", 0.6451, 0.163, 0.0634], ["S", 0.3124, 0.829, 0.0015], ["S", 0.3154, 0.8331, 0.1316], ["W", 0.8133, 0.4972, 0.0652], ["S", 0.4782, 0.1633, 0.9981], ["S", 0.4801, 0.1676, 0.1279], ["W", 0.9802, 0.8307, 0.0655], ["S", 0.6471, 0.4985, 0.0001], ["S", 0.6462, 0.4975, 0.1304], ["W", 0.98, 0.3298, 0.0657], ["S", 0.646, 0.9957, 0.9986], ["S", 0.6481, 0.9989, 0.1296], ["Sc", 0.7536, 0.7508, 0.6553], ["Sc", 0.4203, 0.1292, 0.5112], ["O", 0.7553, 0.382, 0.7625], ["Sc", 0.5583, 0.439, 0.4993], ["Sn", 0.4958, 0.5152, 0.7498], ["O", 0.5898, 0.1286, 0.3242], ["O", 0.0017, 0.2228, 0.4955], ["Sc", 0.539, 0.9672, 0.4569], ["O", 0.3226, 0.6448, 0.533], ["Sc", 0.9235, 0.1076, 0.418], ["O", 0.8176, 0.3255, 0.645], ["Sc", 0.8537, 0.1266, 0.6678], ["Sc", 0.8464, 0.548, 0.7104], ["Sc", 0.8457, 0.3063, 0.8141], ["O", 0.3096, 0.8642, 0.8702], ["Sc", 0.4677, 0.9932, 0.6121], ["O", 0.7978, 0.3343, 0.4647], ["O", 0.5791, 0.3005, 0.5503], ["O", 0.9471, 0.6802, 0.7883], ["O", 0.2901, 0.9472, 0.547], ["O", 0.1497, 0.9294, 0.4036], ["O", 0.3972, 0.3584, 0.3561], ["O", 0.8744, 0.8808, 0.812], ["Sc", 0.0159, 0.4045, 0.4648], ["Sc", 0.8067, 0.54, 0.2953], ["O", 0.2841, 0.4211, 0.7518], ["O", 0.3068, 0.8071, 0.3165], ["O", 0.0223, 0.1097, 0.6307], ["O", 0.963, 0.435, 0.5463], ["O", 0.5865, 0.8272, 0.4733], ["O", 0.8272, 0.1799, 0.2678], ["Sc", 0.3472, 0.111, 0.7129], ["O", 0.2127, 0.8937, 0.7536], ["O", 0.4588, 0.3443, 0.7093], ["O", 0.1776, 0.5115, 0.3109], ["Sc", 0.712, 0.7597, 0.5051], ["O", 0.307, 0.708, 0.7422], ["O", 0.2344, 0.4678, 0.6312], ["Sc", 0.8634, 0.5687, 0.4527], ["Sc", 0.2092, 0.2737, 0.4912], ["O", 0.8584, 0.7433, 0.4277], ["O", 0.2281, 0.4468, 0.4499], ["O", 0.4748, 0.1154, 0.4272], ["O", 0.1, 0.6718, 0.6043], ["Sc", 0.1998, 0.7657, 0.6814], ["Sc", 0.9132, 0.6663, 0.581], ["O", 0.5557, 0.5774, 0.8282], ["Sc", 0.7593, 0.2666, 0.5583], ["O", 0.6035, 0.3797, 0.2647], ["Sc", 0.3043, 0.1455, 0.3893], ["O", 0.0407, 0.446, 0.8173], ["O", 0.77, 0.9134, 0.7043], ["O", 0.5502, 0.5907, 0.4568], ["O", 0.38, 0.2655, 0.4687], ["O", 0.8046, 0.1628, 0.7535], ["O", 0.2788, 0.9605, 0.6511], ["Sc", 0.0361, 0.9039, 0.4749], ["O", 0.3164, 0.1151, 0.3045], ["O", 0.741, 0.5497, 0.6369], ["O", 0.716, 0.0822, 0.4045], ["O", 0.2995, 0.21, 0.6228], ["O", 0.0476, 0.5813, 0.426], ["O", 0.5622, 0.876, 0.7852], ["O", 0.6583, 0.4372, 0.4131], ["O", 0.4201, 0.6166, 0.3682], ["O", 0.8724, 0.9859, 0.3465], ["Sc", 0.6813, 0.2449, 0.2502], ["Sc", 0.9307, 0.0604, 0.5526], ["O", 0.5194, 0.1831, 0.6509], ["O", 0.566, 0.858, 0.2718], ["O", 0.0272, 0.732, 0.5057], ["Sc", 0.0362, 0.4546, 0.6266], ["O", 0.7247, 0.6616, 0.321], ["Sc", 0.2177, 0.3868, 0.3665], ["Sc", 0.3714, 0.6656, 0.2964], ["Sc", 0.7197, 0.0233, 0.3189], ["O", 0.155, 0.0979, 0.7249], ["Sc", 0.9769, 0.364, 0.3026], ["Sc", 0.1462, 0.0141, 0.6094], ["O", 0.5227, 0.0758, 0.2201], ["O", 0.6209, 0.0233, 0.6693], ["O", 0.5232, 0.6405, 0.6812], ["O", 0.4533, 0.4626, 0.566], ["Sc", 0.9061, 0.8197, 0.3521], ["Sc", 0.0344, 0.8984, 0.7495], ["O", 0.8134, 0.3839, 0.3365], ["O", 0.037, 0.3171, 0.6957], ["Sn", 0.7665, 0.6721, 0.8228], ["Sn", 0.1544, 0.4972, 0.7495], ["Sc", 0.1952, 0.2764, 0.6772], ["Sc", 0.5173, 0.3587, 0.6245], ["Sc", 0.7645, 0.9833, 0.7925], ["O", 0.7923, 0.1232, 0.8606], ["Sn", 0.4187, 0.6182, 0.5996], ["O", 0.5636, 0.063, 0.5318], ["Sc", 0.3979, 0.6539, 0.4539], ["O", 0.1689, 0.2716, 0.2864], ["O", 0.3307, 0.8025, 0.4439], ["Sc", 0.5685, 0.549, 0.3758], ["Sn", 0.6747, 0.2562, 0.3957], ["Sc", 0.5371, 0.8306, 0.7031], ["O", 0.9017, 0.4612, 0.2405], ["O", 0.7572, 0.5845, 0.5202], ["O", 0.9689, 0.7836, 0.6782], ["O", 0.6303, 0.7529, 0.5853], ["O", 0.4318, 0.5274, 0.2549], ["O", 0.4855, 0.0935, 0.763], ["O", 0.9976, 0.3032, 0.3816], ["O", 0.7175, 0.6272, 0.739], ["Sc", 0.3783, 0.8938, 0.7966], ["Sc", 0.4053, 0.0012, 0.2852], ["Sc", 0.3931, 0.3189, 0.2742], ["O", 0.9904, 0.7048, 0.3253], ["O", 0.1343, 0.0762, 0.5281], ["O", 0.8071, 0.5837, 0.8869], ["Sc", 0.1653, 0.7547, 0.3787], ["O", 0.8741, 0.9519, 0.4777], ["Sc", 0.6552, 0.2053, 0.712], ["O", 0.8073, 0.121, 0.5839], ["O", 0.3917, 0.7878, 0.6362], ["O", 0.1437, 0.1774, 0.4122], ["O", 0.9048, 0.8461, 0.5766], ["Sc", 0.2116, 0.7456, 0.5278], ["O", 0.0417, 0.5623, 0.7022], ["H", 0.1087, 0.1709, 0.288], ["H", 0.5252, 0.5806, 0.2392], ["H", 0.5762, 0.8934, 0.2338], ["H", 0.9528, 0.5102, 0.2073], ["H", 0.3106, 0.8425, 0.9091], ["H", 0.7861, 0.1027, 0.9001], ["H", 0.73, 0.5461, 0.9135], ["H", 0.0008, 0.657, 0.8139]]}, "structure_after_r2scan": {"lattice_angstrom": [[10.97, 0.0, 0.0], [-5.485, 9.5, 0.0], [0.0, 0.0, 23.805]], "sites_fractional": [["W", 0.0795, 0.6297, 0.0613], ["S", 0.7466, 0.2972, 0.9942], ["S", 0.7438, 0.2946, 0.1258], ["W", 0.2458, 0.9634, 0.0597], ["S", 0.9145, 0.6306, 0.9953], ["S", 0.9119, 0.6306, 0.1266], ["W", 0.0799, 0.13, 0.06], ["S", 0.7467, 0.7962, 0.9937], ["S", 0.7452, 0.7966, 0.1259], ["W", 0.2464, 0.4633, 0.0601], ["S", 0.9134, 0.1306, 0.9946], ["S", 0.9124, 0.1288, 0.126], ["W", 0.4126, 0.7965, 0.0596], ["S", 0.0791, 0.4637, 0.9947], ["S", 0.0802, 0.4621, 0.1266], ["W", 0.4123, 0.2962, 0.0591], ["S", 0.0789, 0.9629, 0.9939], ["S", 0.08, 0.9639, 0.1261], ["W", 0.5793, 0.6302, 0.0596], ["S", 0.2454, 0.2968, 0.9937], ["S", 0.2471, 0.2964, 0.126], ["W", 0.7457, 0.9627, 0.0595], ["S", 0.4121, 0.6295, 0.9937], ["S", 0.4132, 0.6309, 0.1257], ["W", 0.5781, 0.1291, 0.0595], ["S", 0.2435, 0.7946, 0.9948], ["S", 0.2476, 0.7981, 0.1265], ["W", 0.7462, 0.4637, 0.0603], ["S", 0.4119, 0.129, 0.993], ["S", 0.4118, 0.1305, 0.1248], ["W", 0.9129, 0.797, 0.0604], ["S", 0.5802, 0.4636, 0.9939], ["S", 0.5782, 0.4629, 0.1256], ["W", 0.9127, 0.2964, 0.0605], ["S", 0.5791, 0.9629, 0.9934], ["S", 0.5796, 0.9628, 0.1251], ["Sc", 0.7669, 0.7582, 0.656], ["Sc", 0.4442, 0.1462, 0.5154], ["O", 0.7714, 0.3886, 0.763], ["Sc", 0.576, 0.4557, 0.5009], ["Sn", 0.5121, 0.5246, 0.751], ["O", 0.602, 0.13, 0.3266], ["O", 0.024, 0.2368, 0.4998], ["Sc", 0.5485, 0.9752, 0.4645], ["O", 0.3332, 0.648, 0.5332], ["Sc", 0.9383, 0.118, 0.4213], ["O", 0.8348, 0.3721, 0.6489], ["Sc", 0.8752, 0.1306, 0.6746], ["Sc", 0.8605, 0.5443, 0.7059], ["Sc", 0.8632, 0.317, 0.8153], ["O", 0.3539, 0.8888, 0.8759], ["Sc", 0.4905, 0.0015, 0.6106], ["O", 0.8207, 0.3552, 0.4657], ["O", 0.5999, 0.3222, 0.5522], ["O", 0.9671, 0.6835, 0.7876], ["O", 0.3462, 0.945, 0.5358], ["O", 0.1818, 0.9379, 0.4037], ["O", 0.4102, 0.3656, 0.3591], ["O", 0.8889, 0.8779, 0.8147], ["Sc", 0.0362, 0.4159, 0.4681], ["Sc", 0.8196, 0.537, 0.3045], ["O", 0.3006, 0.4318, 0.7548], ["O", 0.3192, 0.8149, 0.3119], ["O", 0.0392, 0.1209, 0.6348], ["O", 0.9851, 0.4511, 0.5475], ["O", 0.6014, 0.8386, 0.481], ["O", 0.8381, 0.1766, 0.2694], ["Sc", 0.363, 0.1171, 0.7103], ["O", 0.2332, 0.9031, 0.752], ["O", 0.4675, 0.351, 0.7105], ["O", 0.1922, 0.5238, 0.3149], ["Sc", 0.7346, 0.7756, 0.5079], ["O", 0.3284, 0.72, 0.7439], ["O", 0.2526, 0.4798, 0.6349], ["Sc", 0.8888, 0.5929, 0.4525], ["Sc", 0.229, 0.2818, 0.4966], ["O", 0.8802, 0.7671, 0.4283], ["O", 0.251, 0.4526, 0.4521], ["O", 0.4975, 0.1317, 0.4316], ["O", 0.1184, 0.6825, 0.6031], ["Sc", 0.2203, 0.777, 0.6787], ["Sc", 0.9328, 0.6843, 0.5823], ["O", 0.5745, 0.5878, 0.8287], ["Sc", 0.7791, 0.2926, 0.5615], ["O", 0.6176, 0.3863, 0.2716], ["Sc", 0.3244, 0.1543, 0.3926], ["O", 0.0576, 0.4617, 0.8178], ["O", 0.7892, 0.9221, 0.7089], ["O", 0.5779, 0.6082, 0.4553], ["O", 0.4007, 0.2787, 0.4711], ["O", 0.8196, 0.1698, 0.7557], ["O", 0.2958, 0.9699, 0.6451], ["Sc", 0.0619, 0.9336, 0.4709], ["O", 0.3298, 0.1251, 0.3064], ["O", 0.7525, 0.5668, 0.6353], ["O", 0.7306, 0.0898, 0.4092], ["O", 0.3149, 0.2192, 0.6255], ["O", 0.0842, 0.6091, 0.4403], ["O", 0.581, 0.8893, 0.7873], ["O", 0.6913, 0.4571, 0.4053], ["O", 0.4364, 0.6243, 0.3685], ["O", 0.8882, 0.9947, 0.3505], ["Sc", 0.6986, 0.252, 0.2539], ["Sc", 0.9461, 0.0776, 0.5568], ["O", 0.5378, 0.1929, 0.65], ["O", 0.5818, 0.8634, 0.273], ["O", 0.046, 0.7665, 0.5094], ["Sc", 0.0528, 0.4642, 0.6276], ["O", 0.7442, 0.6724, 0.3197], ["Sc", 0.2394, 0.4039, 0.3694], ["Sc", 0.3857, 0.6742, 0.2967], ["Sc", 0.7309, 0.0259, 0.3226], ["O", 0.1688, 0.0995, 0.7233], ["Sc", 0.9979, 0.3593, 0.3029], ["Sc", 0.1448, 0.0176, 0.6176], ["O", 0.5344, 0.0959, 0.2198], ["O", 0.644, 0.0343, 0.6691], ["O", 0.5394, 0.6505, 0.6834], ["O", 0.464, 0.4719, 0.5653], ["Sc", 0.9225, 0.8281, 0.3511], ["Sc", 0.0509, 0.9005, 0.7508], ["O", 0.8322, 0.3746, 0.3372], ["O", 0.0533, 0.3274, 0.6989], ["Sn", 0.784, 0.6677, 0.821], ["Sn", 0.1738, 0.5103, 0.7504], ["Sc", 0.2164, 0.2891, 0.6807], ["Sc", 0.5313, 0.3702, 0.6256], ["Sc", 0.7827, 0.9888, 0.796], ["O", 0.8192, 0.1356, 0.862], ["Sn", 0.4322, 0.6293, 0.6005], ["O", 0.6061, 0.097, 0.5359], ["Sc", 0.4205, 0.663, 0.4551], ["O", 0.1688, 0.28, 0.2918], ["O", 0.357, 0.8069, 0.438], ["Sc", 0.5866, 0.5597, 0.3746], ["Sn", 0.6952, 0.263, 0.3987], ["Sc", 0.5561, 0.8416, 0.705], ["O", 0.9081, 0.4588, 0.2426], ["O", 0.7787, 0.5988, 0.5197], ["O", 0.9943, 0.7995, 0.6762], ["O", 0.6418, 0.7614, 0.5877], ["O", 0.4447, 0.5314, 0.2565], ["O", 0.5012, 0.1009, 0.7613], ["O", 0.0198, 0.3143, 0.3854], ["O", 0.7334, 0.6272, 0.7383], ["Sc", 0.3975, 0.9043, 0.7967], ["Sc", 0.4199, 0.0128, 0.2855], ["Sc", 0.4116, 0.3253, 0.2777], ["O", 0.9998, 0.6965, 0.3364], ["O", 0.1543, 0.0816, 0.5342], ["O", 0.7895, 0.542, 0.8803], ["Sc", 0.1914, 0.7625, 0.3796], ["O", 0.8909, 0.9688, 0.4825], ["Sc", 0.6717, 0.213, 0.7125], ["O", 0.8482, 0.1651, 0.5927], ["O", 0.4108, 0.7975, 0.6382], ["O", 0.1535, 0.1645, 0.4211], ["O", 0.9091, 0.8589, 0.5824], ["Sc", 0.2172, 0.7426, 0.5211], ["O", 0.0654, 0.5767, 0.7025], ["H", 0.1136, 0.1788, 0.2958], ["H", 0.5422, 0.5872, 0.245], ["H", 0.5923, 0.9007, 0.2353], ["H", 0.9544, 0.5061, 0.2084], ["H", 0.39, 0.8448, 0.9005], ["H", 0.8508, 0.1306, 0.8992], ["H", 0.6958, 0.4942, 0.8964], ["H", 0.0187, 0.6493, 0.8092]]}, "definitions": "The barrier for holes is the channel's valence edge less the insulator's, and that for electrons is the insulator's conduction edge less the channel's. By our own rule, the glass's valence edge passes over one filled level for every 20 anions, which in oxides usually puts it 0.2 to 0.7 eV under the highest, and with nitrogen can put it further. Its conduction edge passes over up to as many empty levels that are spread over fewer than ten atoms.", "run_times": ["r²SCAN and HSE06 on the channel in our DFT code, 2 runs (3 to 12 atoms): 22 to 28 s each on 16 vCPUs (AMD EPYC, Intel Xeon).", "melt, quench and vibrations of the glass with PET-MAD, 6 runs (107 atoms): 2,195 to 3,935 s each on 4 vCPUs (AMD EPYC).", "r²SCAN relaxation of the glass in our DFT code, 6 runs (107 atoms): 68 to 383 s each on 16 vCPUs (AMD EPYC).", "levels of the glass in our DFT code, once with HSE06 and twice with dielectric-dependent PBE0, 6 runs (107 atoms): 268 to 546 s each on 16 vCPUs (AMD EPYC, Intel Xeon).", "melt and quench of the film with PET-MAD, 16 runs (132 atoms): 838 to 2,862 s each on 4 vCPUs (AMD EPYC, Intel Xeon).", "relaxation of the sheet on the film with PET-MAD and D3, 16 runs (168 atoms): 431 to 943 s each on 4 vCPUs (AMD EPYC).", "r²SCAN+rVV10 relaxation of the stack in our DFT code, 16 runs (168 atoms): 78 to 245 s each on 16 vCPUs (AMD EPYC, Intel Xeon)."]}